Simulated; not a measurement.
{"formula": "LuCuGa2", "space_group": "Cmcm", "property": "optical response and colour of a metal", "method": {"name": "r²SCAN", "program": "dft", "known_error": "In our tests on 21 metals, its reflectance near 633 nm missed the measured one by 4 percentage points in the median, but by 19 to 28 in copper, TiN and AuAl₂, and in an earlier test by 38 in VN."}, "notes": ["The spectrum is that of independent particles, without local fields or spin–orbit coupling. The free electrons' damping isn't calculated, but taken as 0.1 eV. The transitions between bands are smeared by 0.1 eV, and their lifetimes, which would smooth peaks and dips, are left out.", "A reflectance is a flat surface's at normal incidence, and the colour is that of its mirror reflection in daylight. They and ε are means over polarisations. The film is free-standing and has that mean ε, and the sunlight is AM1.5G. The sphere is far smaller than the wavelength, and a value for a range is a mean over photon energy. The dip is the lowest clear local minimum from 390 to 750 nm, and its place is only rough.", "r²SCAN puts the filled d bands of Cu too high, so any transitions from them begin too low, in a true metal by some tenths of an eV.", "The lowest plasmon is taken as the first energy at which ε₁ rises through zero with an ε₂ under 2, or under 5 if that zero is sharp. The strongest peak of energy loss can lie far higher. Over 8 eV ε₁ often grazes zero, so the plasmon can be many eV wide, and another zero could have counted. Its energy hasn't been tested against measurement."], "structure": {"cell": {"a": 4.192, "b": 9.896, "c": 6.47}, "sites": [["Lu", "4c", 0, 0.0842, 0.25], ["Cu", "4c", 0, 0.7953, 0.25], ["Ga", "8f", 0, 0.3717, 0.0518]], "relaxed_in": "r²SCAN", "starting_structure": "a calculated one from the Open Quantum Materials Database"}, "values": {"unscreened_plasma_energy_of_free_electrons_eV": 4.55, "least_unscreened_plasma_energy_over_polarisations_eV": 4.15, "polarisation_of_plasmon_and_onset": "along b", "lowest_plasmon_eV": 14.72, "interband_onset_eV": null, "reflectance_percent": {"450 nm": 53, "550 nm": 59, "633 nm": 57, "650 nm": 57}, "permittivity_at_633_nm": {"ε1": 2.7, "ε2": 27}, "dip_in_reflectance": {"wavelength_nm": 410, "reflectance_percent": 49}, "interband_ε2": {"0.5 eV": 23, "0.75 eV": 16, "1 eV": 34, "1.25 eV": 30, "1.5 eV": 25, "2 eV": 26, "3 eV": 15, "5 eV": 9.2}, "colour_CIELAB": {"L*": 81, "a*": -3, "b*": 5, "C*": 6}, "sunlight_absorbed_by_an_opaque_piece_percent": 42, "daylight_through_a_10_nm_film_percent": 17, "width_of_hyperbolic_range_eV": 0.0, "absorption_of_a_small_sphere_in_water_um2_per_um3": {"400 to 700 nm": 13, "700 to 1350 nm": 4.4}, "mean_interband_ε2_from_800_to_2500_nm": 25}, "ground_state": {"method": "r²SCAN", "program": "dft", "energy_above_hull_meV_per_atom": 5, "magnetic_order": "none"}, "notes_on_the_results": {"notes": ["The free electrons' plasma energy is 4.55 eV (4.3 along a, 5.1 along b and 4.2 along c). The plasmon is given for light polarised along b, where the crystal conducts best. That polarisation's ε₁ first rises through zero at 0.83 eV, but with an ε₂ of 20 that is too damped to count as a plasmon. The lowest zero that is sharp, or has little loss, is the plasmon at 14.72 eV.", "Up to 8 eV, the mean ε₂ of the transitions between bands has a local peak of 32 at 1.1 eV. For light polarised along b, the ε₂ of the transitions between bands is already over 1 at 0.3 eV, the lowest energy that is looked at, so no onset is given. A clear window, in which it stays under 1 just above the plasmon, is looked for only where the plasmon lies under 5 eV.", "At 633 nm, by axis, ε is 11 + 25i along a, −2.6 + 27i along b and −0.88 + 27i along c. Depending on the polarisation, it reflects 53% along a, 60% along b and 59% along c, a contrast of 7 points.", "The absorption of a small sphere of it in water has no strong, clear peak between 0.5 and 5 eV, but rises to 60 μm² per μm³ by 5 eV. The sphere's plasmon needs ε₁ near −3.5 and a small ε₂.", "From 2.68 eV to 4.23 eV, ε₁ is negative for one polarisation and positive for another, and that is the widest of several such stretches. But to count as hyperbolic it has to be larger in size than ε₂ in both, and no such range is 0.05 eV wide. Within that stretch it comes nearest at 3.00 eV, where ε is 3.2 + 14i along a, −3.2 + 14i along b and 1.3 + 16i along c."]}, "run_times": {"this_property": ["r²SCAN single point with independent-particle optics (8 atoms, 540 k-points, 270-point k-mesh for the optics, 123 bands, k·p interpolation between the k-points): 3.5 min on 4 vCPUs (Intel Xeon)."]}}